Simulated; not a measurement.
{"formula": "Mn2Pt3Cu", "space_group": "Pmmm", "property": "magnetocrystalline anisotropy and orbital moments", "method": {"name": "r²SCAN with spin–orbit coupling, in the projected form, by second variation, summed by tetrahedra", "program": "dft", "known_error": "On 20 ferromagnetic metals in our tests, given their measured structures and orders, it had the measured easy direction for 16 and the anisotropy constant within a factor of two for 10, but another order can reverse its sign. r²SCAN has no unique form for spins that can tilt. On 60 random magnets with small cells, in the DFT code but with smearing, older PAW data and coarser k-meshes, the spin–orbit part in its multicollinear form, which we trust less, differed from the projected form's by a median of 21%, and had the other sign for 6. In the projected form, second variation came within 10% of self-consistent runs for 56 of the 58 of those that had both."}, "notes": ["With so heavy an element, second variation can be a third off a self-consistent result.", "An element's sites are numbered as they come in the structure.", "The remaining notes are on the crystal's structure and ground state.", "r²SCAN can give a metal moments that are too large, or that the real one lacks, and can choose the wrong order.", "r²SCAN's large moments on Mn made several metals' volumes over 5% too large in our tests."], "structure": {"cell": {"a": 2.806, "b": 3.65, "c": 8.369}, "sites": [["Mn", "2q", 0, 0, 0.1735], ["Pt", "1f", 0.5, 0.5, 0], ["Pt", "2t", 0.5, 0.5, 0.3363], ["Cu", "1c", 0, 0, 0.5]], "relaxed_in": "r²SCAN", "starting_structure": "a calculated one from the Alexandria database"}, "values": {"anisotropy_constant_MJ_per_m3": 3.63, "anisotropy_energy_meV_per_magnetic_atom": 0.97, "easy_axis": "c", "hard_axis": "b", "direction_is_clear_of_the_k_point_error": true, "orbital_moments_μB": {"spins along c": {"Mn": 0.028, "Cu": 0.008}, "spins along a": {"Mn": 0.024, "Cu": 0.001}}}, "ground_state": {"method": "r²SCAN", "program": "dft", "energy_above_hull_meV_per_atom": 0, "magnetic_order": "antiferromagnetic"}, "notes_on_the_results": {"notes": ["In the calculated order, spins are opposed in all of the Mn–Mn pairs at 2.81 Å and in all at 2.90 Å. The real crystal's pattern can be another.", "Spin–orbit coupling is added to the collinear state by second variation. In r²SCAN the spin moments within atomic spheres are Mn ±4.01, Cu ±0.04 μB.", "The easiest direction is c. Spins along a cost 0.97 meV per magnetic atom more, and along b, the hardest, 1.56. The barrier between the first two is K = 3.63 MJ/m³, to within about 0.06 from the k-points and how they are summed.", "In meV per magnetic atom, the energy along a less that along c is made of +0.94 from spin–orbit coupling in second variation with smearing, −0.03 from removing the smearing and +0.07 from the dipolar fields between the atoms (without a sample's shape). Half the change in each element's spin–orbit energy is Mn +0.01, Pt +0.79, Cu −0.02. That splits what two elements cause together equally between them, and would add up to the first part if second order were exact.", "Orbital moments are means over a site's atoms, projected on orthogonalised (Löwdin) atomic orbitals, in second variation, and positive where parallel to the atom's spin.", "The dipolar part is summed over the spin density of the run without spin–orbit coupling. It leaves out each atom's field on itself, taking an atom to be all the points that lie nearest to it.", "In its projected form, r²SCAN sees the spin density only along the direction that is being tested, so a tilt of the spins away from that direction has no exchange field.", "The finest k-mesh has 2,048 points. The directions' energies are summed on it by tetrahedra, which have no smearing but converge more slowly with the k-mesh. The density, the spin and orbital moments and the elements' shares have a Gaussian smearing of 0.1 eV. The PAW data and the cutoff, of 627 eV, are the defaults of the DFT code.", "The anisotropy is for 0 K, and includes the dipolar energy. We haven't tested the orbital moments against measurements. The anisotropy belongs to the distorted crystal, and can be quite different in space group P4/mmm, with which the relaxation began.", "The remaining notes are on the crystal's structure and ground state.", "The crystal's relaxation began in space group P4/mmm with 6 atoms in the primitive cell, and didn't keep that symmetry."]}, "run_times": {"this_property": ["r²SCAN single point (12 atoms, 256 k-points, spin-polarised): 38 s on 8 vCPUs (Intel Xeon).", "NumPy and SciPy, dipolar sum over the spin density: 6 s on 8 vCPUs (Intel Xeon).", "r²SCAN single point with force-theorem magnetic anisotropy, continued from the converged state, 2 runs (12 atoms, 256 k-points, spin-polarised): 2.0 min and 4.6 min (2,048-point k-mesh for the non-self-consistent bands) on 8 vCPUs (Intel Xeon).", "Together these used 58 vCPU-minutes."]}}